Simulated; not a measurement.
{"formula": "CaMg14VO16", "space_group": "Pmmm", "property": "magnetic ground state among collinear orders", "method": {"name": "r²SCAN+U (U = 1 eV on V)", "program": "dft", "known_error": "On oxides and halides with a U in our tests, it told rightly whether a magnet has a net moment or is an antiferromagnet in 158 of 184, missed measured ordered moments by 0.3 μB on average, and gave an order to 10 of 11 that really have none. Its competing phases and elements may have used any of our builds. Put on one zero, their energies agreed within 0.13 meV per atom in nine of ten, but about one magnetic run in fifty ended in another state."}, "notes": ["The moments are spins alone, and a site's is that within a sphere whose radius is about 0.4 of its atom's shortest bond.", "In our tests on oxides, the gap in r²SCAN with a U missed measured ones by 0.5 eV on average, and was about as often too wide as too narrow."], "caution": "Some of these results are doubtful; see the notes after them.", "structure": {"cell": {"a": 4.274, "b": 8.497, "c": 8.538}, "sites": [["Ca", "1a", 0, 0, 0], ["Mg", "1e", 0, 0.5, 0], ["Mg", "1g", 0, 0.5, 0.5], ["Mg", "2o", 0.5, 0.2557, 0], ["Mg", "2p", 0.5, 0.2513, 0.5], ["Mg", "2s", 0.5, 0, 0.2545], ["Mg", "2t", 0.5, 0.5, 0.2508], ["Mg", "4u", 0, 0.2535, 0.2527], ["V", "1c", 0, 0, 0.5], ["O", "1b", 0.5, 0, 0], ["O", "1d", 0.5, 0, 0.5], ["O", "1f", 0.5, 0.5, 0], ["O", "1h", 0.5, 0.5, 0.5], ["O", "2m", 0, 0.2643, 0], ["O", "2n", 0, 0.256, 0.5], ["O", "2q", 0, 0, 0.2579], ["O", "2r", 0, 0.5, 0.2524], ["O", "4v", 0.5, 0.2498, 0.2505]], "relaxed_in": "r²SCAN+U (U = 1 eV on V)", "starting_structure": "a calculated one from the Materials Project"}, "values": {"magnetic_order": "antiferromagnetic", "kind_of_order_is_decided_in_this_method": true, "net_moment_μB_per_formula_unit": 0.0, "site_moments_μB": {"V": [2.15, -2.15]}, "list_of_orders": [{"order": "the ground state's order (spins opposed in all of the V–V pairs at 4.28 Å, none at 8.49 Å and all at 8.54 Å)", "energy_meV_per_magnetic_atom": -36}, {"order": "spins opposed in all of the V–V pairs at 4.28 Å, all at 8.49 Å and all at 8.54 Å", "energy_meV_per_magnetic_atom": -36}, {"order": "spins opposed in all of the V–V pairs at 4.28 Å, none at 8.49 Å and none at 8.54 Å", "energy_meV_per_magnetic_atom": -35}, {"order": "spins opposed in all of the V–V pairs at 4.28 Å, all at 8.49 Å and none at 8.54 Å", "energy_meV_per_magnetic_atom": -35}, {"order": "parallel spins", "energy_meV_per_magnetic_atom": 0}]}, "ground_state": {"method": "r²SCAN+U", "program": "dft", "energy_above_hull_meV_per_atom": 46}, "notes_on_the_results": {"notes": ["By their coarse meshes of k-points, the list's energies can be several meV off.", "The lowest calculated mixture of competing phases rests on the fitted energy of V, with which that metal's compounds are usually off by 0.1 eV for each of its atoms, and seldom by over 0.3. Alloys and other metal-rich compounds of V are left out in r²SCAN+U, and one of them might lower the mixture.", "Spins are opposed in all of the V–V pairs at 4.27 Å. The spins form alternating (101) layers, 3.8 Å apart. The pairs that O bridges at over 140° are V–O–V at 4.27 Å (180°), all opposed.", "This is the lowest state found from nine collinear starts. The list's distances and energies, per V, are from rougher runs with fewer k-points, on the structure relaxed from parallel spins. With the two compared states relaxed and with the full k-points, this state lies 36 meV per V below parallel spins. The list leaves out further states, from −0.2 up."]}}